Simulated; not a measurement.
{"formula": "Zn2MnTeO6", "space_group": "C2/c", "property": "electric field gradients and quadrupole couplings", "method": {"name": "r²SCAN+U (U = 1.7 eV on Mn)", "program": "dft", "known_error": "In our tests on 74 crystals, none a known magnet or with a U, 83 quadrupole couplings lay typically 10% from the measured ones, but small ones can be far off, and in four salts with nearly degenerate d orbitals Fe's Mössbauer splittings were mostly 1.6 to 3 times too large."}, "notes": ["The gradients are for atoms at rest. Vzz is the tensor's principal value of largest size. A coupling is the size of eQVzz/h, for the isotope's tabulated quadrupole moment Q (Stone, IAEA, INDC(NDS)-0833, 2021). A site's number counts its element's sites in the structure's order.", "Spin–orbit coupling is left out, which can move the gradients at and beside Te. In our tests it moved some heavy elements' by next to nothing, and Bi's in Bi₂Se₃ by over half.", "The gradients are those of the magnetic state, whose order, uneven filling of the orbitals or slight distortion can give a site a gradient or an asymmetry that the structure's symmetry forbids. Where it makes a site's atoms differ, the largest is given. An NQR line leaves out the hyperfine field of that order, which would split it.", "The remaining notes are on the crystal's structure and ground state.", "In our tests on oxides of divalent Mn or Ni, the gap in r²SCAN with a U was mostly too narrow, by up to 1.8 eV.", "r²SCAN+U can choose the wrong magnetic order, or give one to a crystal that really has none."], "caution": "Some of these results are doubtful; see the notes after them.", "structure": {"cell": {"a": 9.602, "b": 9.184, "c": 5.418, "beta": 97.12}, "sites": [["Zn", "8f", 0.1822, 0.097, 0.2984], ["Mn", "4e", 0, 0.4146, 0.25], ["Te", "4e", 0, 0.768, 0.25], ["O", "8f", 0.1032, 0.2461, 0.0734], ["O", "8f", 0.1126, 0.3931, 0.6337], ["O", "8f", 0.1264, 0.0906, 0.6381]], "relaxed_in": "r²SCAN+U (U = 1.7 eV on Mn)", "starting_structure": "a calculated one from the Alexandria database"}, "values": {"sites": {"Zn": {"Vzz_1e21_V_per_m2": 2.77, "asymmetry": 0.87, "isotope": "67Zn", "quadrupole_coupling_size_MHz": 8.18, "highest_NQR_line_MHz": 2.21}, "Mn": {"Vzz_1e21_V_per_m2": 4.28, "asymmetry": 0.53, "Vzz_axis": "at 71° to its shortest bond (to O)", "isotope": "55Mn", "quadrupole_coupling_size_MHz": 34.2, "highest_NQR_line_MHz": 9.77}, "Te": {"Vzz_1e21_V_per_m2": -6.87, "asymmetry": 0.19}, "O1": {"Vzz_1e21_V_per_m2": 12.3, "asymmetry": 0.56, "isotope": "17O", "quadrupole_coupling_size_MHz": 7.63, "highest_NQR_line_MHz": 2.17}, "O2": {"Vzz_1e21_V_per_m2": 8.96, "asymmetry": 0.47, "isotope": "17O", "quadrupole_coupling_size_MHz": 5.55, "highest_NQR_line_MHz": 1.6}, "O3": {"Vzz_1e21_V_per_m2": 11.5, "asymmetry": 0.87, "isotope": "17O", "quadrupole_coupling_size_MHz": 7.13, "highest_NQR_line_MHz": 1.93}}}, "ground_state": {"method": "r²SCAN+U", "program": "dft", "energy_above_hull_meV_per_atom": 13, "magnetic_order": "antiferromagnetic"}, "notes_on_the_results": {"notes": ["By Löwdin's projections, Mn's d orbitals hold 5.23 electrons, and dxy + dx²−y² − (dxz + dyz)/2 − dz² is +0.03, with z along the axis of Vzz. These counts move charge from anions to cations, so they compare only between sites with like neighbours, and to about 0.03 electron. A positive imbalance makes Vzz more positive, but uneven p orbitals, which aren't counted, often outweigh it.", "Where the asymmetry is near 1, Vzz's sign and axis say little."]}, "run_times": {"this_property": ["r²SCAN+U single point with electric field gradients (20 atoms, 160 k-points, spin-polarised): 44 s on 16 vCPUs (AMD EPYC).", "r²SCAN+U single point (20 atoms, 160 k-points, spin-polarised): 53 s on 16 vCPUs (AMD EPYC).", "Together these used 26 vCPU-minutes."]}}